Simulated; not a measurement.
{"formula": "Mg4ZnO4(OH)2", "space_group": "P-3m1", "property": "electric field gradients and quadrupole couplings", "method": {"name": "r²SCAN+rVV10", "program": "dft", "known_error": "In our tests on 74 crystals, 83 quadrupole couplings of various elements lay typically 10% from the measured ones, and within 25% four times in five, though small ones can be far off."}, "notes": ["The gradients are for atoms at rest. Vzz is the tensor's principal value of largest size. A coupling is the size of eQVzz/h, for the isotope's tabulated quadrupole moment Q (Stone, IAEA, INDC(NDS)-0833, 2021). A site's number counts its element's sites in the structure's order.", "Our tests had no ²H. Where water or a CH₃, NH₃ or NH₄ group turns, a measured coupling is an average, and can be far smaller.", "The remaining notes are on the crystal's structure and ground state.", "The gap in r²SCAN+rVV10 is typically 20 to 30% too narrow, by our tests."], "structure": {"cell": {"a": 3.012, "c": 14.555}, "sites": [["Mg", "2d", "1/3", "2/3", 0.1664], ["Mg", "2d", "1/3", "2/3", 0.6674], ["Zn", "1a", 0, 0, 0], ["O", "2c", 0, 0, 0.2493], ["O", "2d", "1/3", "2/3", 0.4054], ["O", "2d", "1/3", "2/3", 0.9146], ["H", "2d", "1/3", "2/3", 0.4712]], "relaxed_in": "r²SCAN+rVV10", "starting_structure": "a calculated one, made by putting other elements into a structure from the Materials Project or the Crystallography Open Database and relaxing it with the learned potential PET-OMat"}, "values": {"sites": {"Mg1": {"Vzz_1e21_V_per_m2": 0.21, "asymmetry": 0.0, "isotope": "25Mg", "quadrupole_coupling_size_MHz": 0.988, "highest_NQR_line_MHz": 0.296}, "Mg2": {"Vzz_1e21_V_per_m2": 0.12, "asymmetry": 0.0, "isotope": "25Mg", "quadrupole_coupling_size_MHz": 0.576, "highest_NQR_line_MHz": 0.173}, "Zn": {"Vzz_1e21_V_per_m2": -0.16, "asymmetry": 0.0, "Vzz_axis": "along c", "isotope": "67Zn", "quadrupole_coupling_size_MHz": 0.471, "highest_NQR_line_MHz": 0.141}, "O1": {"Vzz_1e21_V_per_m2": -0.77, "asymmetry": 0.0, "isotope": "17O", "quadrupole_coupling_size_MHz": 0.477, "highest_NQR_line_MHz": 0.143}, "O2": {"Vzz_1e21_V_per_m2": 14.2, "asymmetry": 0.0, "isotope": "17O", "quadrupole_coupling_size_MHz": 8.81, "highest_NQR_line_MHz": 2.64}, "O3": {"Vzz_1e21_V_per_m2": -0.33, "asymmetry": 0.0, "isotope": "17O", "quadrupole_coupling_size_MHz": 0.206, "highest_NQR_line_MHz": 0.062}, "H": {"Vzz_1e21_V_per_m2": 4.62, "asymmetry": 0.0, "isotope": "2H", "quadrupole_coupling_size_MHz": 0.319, "highest_NQR_line_MHz": 0.239}}}, "ground_state": {"method": "r²SCAN+rVV10", "program": "dft", "energy_above_hull_meV_per_atom": 27, "magnetic_order": "none"}, "run_times": {"this_property": ["r²SCAN+rVV10 single point with electric field gradients (13 atoms, 432 k-points): 15 s on 4 vCPUs (Intel Xeon)."]}}